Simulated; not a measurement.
{"defect": "interstitial Ga", "place": "7.0 Å into the amorphous In₃GaZn₂O₈ from interface 2, amorphous In₃GaZn₂O₈ over amorphous HfO₂", "stack": "amorphous HfO₂ on amorphous In₃GaZn₂O₈", "series": ["interstitial Ga in a stack of amorphous HfO₂ on amorphous In₃GaZn₂O₈, by its depth at interface 2, amorphous In₃GaZn₂O₈ over amorphous HfO₂"], "model": "The clean cell has 260 atoms and is 11.0 × 11.0 Å in the plane. It repeats 14 Å of amorphous In₃GaZn₂O₈ and 12 Å of amorphous HfO₂, with no vacuum. The periodic stack has 14 Å of amorphous In₃GaZn₂O₈ and 12 Å of amorphous HfO₂, with two abrupt interfaces and no hydrogen. Both glasses were melted and quenched together, with walls to keep their cations from mixing, on the learned potential NEP89, and then annealed on the learned potential PET-MAD, while a restraint kept the layers from polarising along the normal. This one was chosen from 8 that r²SCAN relaxed, by their energies, gaps, built-in fields and odd coordinations. It was quenched as InGaZnO₄, and In then replaced half of the Ga, evenly in depth and on the sites with more neighbours. r²SCAN aged it by keeping whichever of 812 local disturbances lowered it, and relaxed its atoms and its period at a fixed area. The glass rearranged on that replacement, with atoms moving by up to 2.3 Å, so a site may have other neighbours than in the InGaZnO₄ stack. The disorder of so small a cell leaves a built-in field of about 0.4 V/nm in the amorphous In₃GaZn₂O₈, in r²SCAN. It is one model of many possible local structures.", "method": "Plane-wave PAW DFT in our DFT code, with waves that fade out about a cutoff of 510 eV and end at 561, the one k-point (¼, ¼, ¼) and 0.01 eV of Gaussian smearing. The meta-GGA r²SCAN and the screened hybrid HSE06 each relaxed all the atoms, at a fixed lattice. The learned potential PET-MAD, which knows no charge, relaxed 84 starts near this site and proposed 32 forms. Rough neutral single points, and then the relaxed states' orbitals, suggested which charges could be stable with the Fermi level between about -0.2 and 2.5 eV on HSE06's scale below. No charge past ±4 was tried, nor past ±2 in a cell that differs from the clean one only by an O atom or an added H. r²SCAN relaxed the likeliest forms, and some that were built by rule, with the charge +4, +3, +2 or 0. In each charge that it held, it also relaxed any new form among the lowest two that another learned potential found from those forms and 32 or more distortions. That search had two rounds, whose starts and forms are counted together, repeats included. The second had more and other distortions, and handed up to twice as many forms to r²SCAN. HSE06 relaxed the lowest of them and further starts, with the charge +3 or +2. Each charge's lowest state was then solved again, in every functional, with a free spin and a search for lower electronic states. A charge counts only if it stays at the defect. Its periodic images are removed by this study's own solution of Komsa and Pasquarello's model, with a Gaussian charge and a fitted dipole between layers of calculated permittivity, lined up at the far atoms. As a check, HSE06 relaxed each state again in a cell of twice the area, without that search. A layer's band edges are calculated apart, in the same functional on a k-mesh, and lined up by the potential at its inner atoms. They are the bulk material's, and lack a thin layer's confinement, though a monolayer's are those of the lone sheet. A crystal's have r²SCAN's shift from spin–orbit coupling, which nothing else has, and a glass's lie in the tails of its bands. No energy has vibrations or temperature.", "known_errors": "Against 10 measured levels of dangling bonds at Si and SiC under SiO₂, HSE06 was 0.58 eV off on average (28% of the gap). That failed our check, as it did no better between like cases than predicting no change. On Si its +1/0 levels were on average 0.31 eV too low (28%), and its 0/−1 levels 0.13 eV too high (12%). On SiC those of a C adatom over a second-layer C, which may not be the measured centre, were 2.01 eV too high (62%). Against 46 measured levels of main-group defects in bulk crystals, placed in the middle of such stacks' channels, HSE06 gave a value for 43, and was 0.13 eV off on average (7% of the gap). That missed our marks, but beat predicting no change between like cases. Against 24 measured levels of transition metals placed likewise, HSE06 was 0.18 eV off on average (13% of the gap). That passed our check. Against 9 measured levels in insulators, which are less surely assigned, HSE06 gave a value for 7, and was 0.54 eV off on average (8% of the insulator's calculated gap), mostly too low. That missed our marks, but beat predicting no change between like cases. Against 36 measured valence offsets at insulators, HSE06 was 0.73 eV off on average (36% of their size), mostly too low. That missed our marks, but beat predicting no change between like cases. HSE06's isotropic hyperfine couplings were a median of 22% from 9 measured ones. That missed our marks, but beat predicting no change between like cases. A 4×4 k-mesh moved r²SCAN's formation energies of seven defects by up to 0.03 eV (about 1%) in a stack on Si that is 12 Å wide, and a Si vacancy's by 0.18 eV (about 5%) in one of 11 Å. The search for forms had one round unless the method says two, and it can miss a lower one, above all in a glass. After one round, a harder search put some charge over 0.1 eV lower in r²SCAN in 18 of 70 random defects, by 0.55 eV on average (19% of those formation energies) and up to 1.3. After two, a third round did so in 8 of 50 others, by 0.47 eV on average (23% of those formation energies) and up to 1.0. A state with fewer than two unpaired electrons had our DFT code's light search for lower electronic states, and its standard one lowered none of 180 such states. In 139 defects, VASP's r²SCAN levels on the same structures differed by 0.02 eV on average (0.8% of the first layer's HSE06 gap).", "notes": ["None of the other charges that were tried gave HSE06 a deep level in that range. This cell can't show a shallow level."], "conventions": "Edges, levels and orbitals count from each functional's own valence edge of amorphous In₃GaZn₂O₈, where that layer comes nearest to the defect. A formation energy has the Fermi level there, and exchanges atoms with α-Ga. A solid element has its r²SCAN structure, a dense k-mesh, and no spin unless it's Cr, Mn, Fe, Co or Ni. A hybrid's energy for a metal is a doubtful zero, as the program often warned there of an unstable state, and its search lowered Co and Ni by 0.1 to 0.3 eV an atom. Atoms keep their numbers in the clean stack. The near atoms' places count from the defect's centre, with z across the layers. Each is at its periodic image nearest that, so a bond may cross the cell's edge. An IAO charge is an atom's charge in our DFT code's intrinsic atomic orbitals.", "band_edges_eV": {"HSE06": {"amorphous In₃GaZn₂O₈": {"valence": 0.0, "conduction": 2.26}, "amorphous HfO₂": {"valence": -0.24, "conduction": 5.31}}, "HISS": {"amorphous In₃GaZn₂O₈": {"valence": 0.0, "conduction": 3.19}, "amorphous HfO₂": {"valence": -0.26, "conduction": 6.1}}, "TASK": {"amorphous In₃GaZn₂O₈": {"valence": 0.0, "conduction": 2.07}, "amorphous HfO₂": {"valence": -0.43, "conduction": 4.89}}, "r²SCAN": {"amorphous In₃GaZn₂O₈": {"valence": 0.0, "conduction": 1.18}, "amorphous HfO₂": {"valence": -0.34, "conduction": 4.1}}}, "lowest held charges as the Fermi level rises through the gap of amorphous In₃GaZn₂O₈": {"HSE06": ["+3"], "HISS": ["+3"], "TASK": ["+3"], "r²SCAN": ["+3"]}, "charge_states": [{"charge": "+3", "formation_energy_eV": {"HSE06": -7.36, "HISS": -9.01, "r²SCAN": -4.87}, "in_HSE06": {"net_spin_moment_mu_B": 0, "atoms": [{"atom": "Ga261", "bonds_angstrom": {"O211": 1.792, "O185": 1.858, "O77": 1.878, "O253": 1.895}, "bond_angles_degrees": [94.6, 97.4, 98.2, 116.8, 125.4, 125.4], "iao_charge": 1.07}, {"atom": "Ga8", "bonds_angstrom": {"O119": 1.808, "O112": 1.811, "O253": 1.847, "O235": 1.863}, "bond_angles_degrees": [94.4, 108.0, 109.2, 111.6, 112.6, 120.3], "iao_charge": 1.03, "iao_charge_in_the_clean_stack": 1.06}, {"atom": "O211", "bonds_angstrom": {"Ga261": 1.792, "Zn47": 1.955, "In29": 2.195}, "bond_angles_degrees": [92.4, 114.5, 140.0], "iao_charge": -0.93, "iao_charge_in_the_clean_stack": -0.92}, {"atom": "In26", "bonds_angstrom": {"O95": 2.053, "O251": 2.054, "O191": 2.168, "O105": 2.187, "O227": 2.224}, "iao_charge": 1.2, "iao_charge_in_the_clean_stack": 1.19}, {"atom": "Hf152", "bonds_angstrom": {"O67": 2.002, "O224": 2.016, "O233": 2.098, "O107": 2.145, "O192": 2.162, "O111": 2.257}, "iao_charge": 1.58, "iao_charge_in_the_clean_stack": 1.58}, {"atom": "O231", "bonds_angstrom": {"Zn44": 1.983, "In24": 2.157, "In32": 2.191, "In13": 2.257}, "bond_angles_degrees": [84.8, 93.8, 97.9, 106.4, 120.9, 154.2], "iao_charge": -0.96, "iao_charge_in_the_clean_stack": -0.95}], "new_bonds_angstrom": {"Ga8–O235": 1.86, "In24–O231": 2.16, "In29–O209": 2.37, "Zn49–O99": 2.18, "Zn50–O125": 2.21, "O77–Ga261": 1.88, "O185–Ga261": 1.86, "O211–Ga261": 1.79, "O253–Ga261": 1.9}, "broken_bonds_angstrom": {"Ga8–O211": 3.23, "In26–O211": 2.9, "Hf152–O231": 2.99}, "largest_move_of_a_host_atom_angstrom": {"within 5 Å": 1.25, "beyond": 0.52}, "included_correction_for_periodic_images_eV": 0.3, "near_atoms_angstrom": {"Ga261": [0.0, 0.0, 0.0], "O211": [-0.68, -0.68, 1.51], "O185": [-0.58, 1.75, 0.22], "O77": [-0.69, -0.27, -1.72], "O253": [1.76, -0.52, -0.46], "In29": [-1.11, 1.31, 2.33], "In1": [-1.6, 1.58, -1.87], "Ga8": [2.15, -1.98, 0.61], "In24": [1.14, -1.05, -2.65], "Zn47": [-1.52, -2.43, 1.3], "O119": [0.78, -3.15, 0.47], "O197": [0.98, 1.53, 2.78], "Zn56": [3.31, 0.8, -0.03], "O68": [-1.74, -2.95, -0.56], "O122": [-3.32, 1.26, -0.69], "O116": [2.52, 2.58, -0.45], "O112": [2.45, -1.52, 2.33], "O105": [-2.68, -2.1, 2.97], "O227": [1.09, -0.85, 4.31], "O251": [-1.49, 0.54, 4.28], "In26": [-1.04, -1.46, 4.28], "O235": [3.76, -2.89, 0.42], "O231": [0.71, -0.99, -4.76], "O95": [-0.05, -3.26, 4.22], "In32": [1.55, 0.99, -5.19], "Zn44": [-1.16, -0.96, -5.42], "In13": [0.78, -3.24, -4.63], "O191": [-2.66, -1.76, 5.69], "O233": [3.24, -0.65, -5.81], "O107": [2.39, -3.01, -6.07], "O192": [1.25, 0.64, -7.4], "Hf152": [2.07, -1.36, -7.4], "O67": [0.37, -2.14, -8.12], "O111": [3.54, 0.03, -8.4], "O224": [2.91, -2.56, -8.79]}}, "change of HSE06's formation energy in a cell of twice the area, eV": 0.12, "higher_forms_without_the_electronic_search": {"HSE06": [{"eV_higher": 0.1, "net_spin_moment_mu_B": 0, "new_bonds_angstrom": {"In25–O69": 2.21, "In29–O209": 2.17, "Zn50–O125": 2.19, "Zn56–O65": 2.1, "O116–Ga261": 1.84, "O185–Ga261": 1.85, "O197–Ga261": 1.86, "O253–Ga261": 1.82}, "broken_bonds_angstrom": {"In9–O65": 2.69, "In25–O116": 3.41, "In33–O197": 3.15, "In34–O209": 3.01, "Zn56–O253": 3.37}}], "r²SCAN": [{"eV_higher": 0.07, "net_spin_moment_mu_B": 0, "new_bonds_angstrom": {"In25–O69": 2.21, "In29–O209": 2.19, "Zn50–O125": 2.18, "Zn56–O65": 2.09, "O116–Ga261": 1.84, "O185–Ga261": 1.86, "O197–Ga261": 1.87, "O253–Ga261": 1.82}, "broken_bonds_angstrom": {"In9–O65": 2.67, "In25–O116": 3.44, "In33–O197": 3.13, "In34–O209": 2.99, "Zn56–O253": 3.37}}, {"eV_higher": 0.15, "net_spin_moment_mu_B": 0, "new_bonds_angstrom": {"Ga8–O235": 1.91, "In24–O231": 2.22, "In25–O69": 2.31, "In26–O85": 2.4, "Zn47–O119": 2.23, "Zn50–O125": 2.16, "O77–Ga261": 1.94, "O116–Ga261": 2.05, "Hf144–O195": 2.46, "O185–Ga261": 1.92, "O211–Ga261": 1.86, "O253–Ga261": 1.98}, "broken_bonds_angstrom": {"In5–O195": 3.49, "Ga8–O211": 2.93, "In25–O116": 3.86, "In26–O211": 3.44, "In40–O77": 2.75, "Hf152–O231": 2.94}}, {"eV_higher": 0.28, "net_spin_moment_mu_B": 0, "new_bonds_angstrom": {"Ga8–O235": 1.89, "In24–O231": 2.18, "Zn49–O99": 2.21, "O68–Ga261": 2.08, "O77–Ga261": 1.92, "O185–Ga261": 2.02, "O211–Ga261": 1.84, "O253–Ga261": 2.0}, "broken_bonds_angstrom": {"Ga8–O211": 3.17, "In26–O211": 2.7, "Zn45–O68": 3.2, "Hf152–O231": 2.92}}, {"eV_higher": 0.37, "net_spin_moment_mu_B": 0, "new_bonds_angstrom": {"In24–O231": 2.19, "In26–O85": 2.45, "Zn49–O99": 2.18, "Zn50–O125": 2.16, "O68–Ga261": 1.88, "O77–Ga261": 1.91, "Hf144–O195": 2.56, "O185–Ga261": 1.9, "O211–Ga261": 1.94, "O253–Ga261": 2.09}, "broken_bonds_angstrom": {"In5–O195": 3.15, "Ga18–O68": 3.03, "In26–O211": 3.08, "Zn45–O68": 3.5, "Hf152–O231": 3.0}}]}}], "charges_tried_and_not_held": {"HSE06": {"+2": "an electron lay in the stack's own empty states, wholly or in part"}, "r²SCAN": {"+4": "the charge or a change of bonds went elsewhere in the stack", "+2": "an electron lay in the stack's own empty states, wholly or in part", "0": "an electron lay in the stack's own empty states, wholly or in part"}}, "agreement_of_the_functionals": {"formation_energies_of_one_sign": "1 of 1"}, "run_times": ["r²SCAN relaxation in our DFT code, 15 runs (260 to 261 atoms): 135 to 986 s each on 16 vCPUs (AMD EPYC).", "search of the defect's forms with the learned potential PET-MAD, 2 runs (261 atoms): 350 to 396 s each on 16 vCPUs (AMD EPYC, Intel Xeon).", "r²SCAN single point with a search for lower states in our DFT code, 2 runs (260 to 261 atoms): 209 to 258 s each on 32 vCPUs (AMD EPYC).", "r²SCAN rough single points on the proposed forms in our DFT code, 8 runs (261 atoms): 168 to 636 s each on 16 vCPUs (AMD EPYC, AMD EPYC 9755, Intel Xeon).", "relaxations with a learned potential, and not DFT, 2 runs (261 atoms): 9 to 14 s each on one shared H100.", "HSE06 relaxation in our DFT code (260 atoms): 35 s on one H200.", "HSE06 single point with a search for lower states in our DFT code (260 atoms): 1,199 s on 32 vCPUs (AMD EPYC).", "HSE06 relaxation in our DFT code, 5 runs (261 to 521 atoms): 24 to 68 s each on one H100.", "HSE06 single point with a search for lower states in our DFT code (261 atoms): 65 s on one H100.", "HISS single point with a search for lower states in our DFT code (261 atoms): 99 s on one H100.", "HISS single point with a search for lower states in our DFT code (260 atoms): 1,479 s on 32 vCPUs (AMD EPYC).", "TASK single point with a search for lower states in our DFT code (261 atoms): 23 s on one H100.", "TASK single point with a search for lower states in our DFT code (260 atoms): 177 s on 32 vCPUs (AMD EPYC).", "r²SCAN relaxation in our DFT code (260 atoms): 18 s on one H100."]}